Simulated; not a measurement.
{"formula": "NbNi5", "space_group": "F-43m", "property": "orbital make-up of the electronic states", "method": {"name": "r²SCAN, with Löwdin's projections of the states", "program": "our DFT code", "known_error": "In our tests on 61 crystals, our DFT code and VASP agreed within 0.05 eV on a centre and 1 point on a share nine times in ten, but another choice of orbitals often changes a share by 10 to 60% of itself, and typically moves a centre by 0.1 eV, or by 0.3 for an early metal's d and 0.7 for a metal's p."}, "notes": ["Our DFT code projects the states on free atoms' orbitals, made orthogonal by Löwdin's method, and our own script averages over energy, so counts and shares are approximate.", "A shell's centre is the mean energy of the middle 80% of its filled states, over all its element's atoms, and its marks are the means around their 10% and 90% points. Its count includes its share of the bonds, so a formally empty shell has one too.", "Energies are from the Fermi level, and states are counted down to −12 eV, or −17 for Nb 4d. A shell may have gaps between its marks, so its centre is a mean and needn't be a level. Weight in a distant band can pull a mark far out, and the centre too.", "Densities of states are of both spins, and are converged to about 5%, except beside narrow peaks and in dips. Those at the Fermi level are averaged over about 0.1 eV, so beside a steep edge they take in its tail.", "The rest of the states lies in shells that aren't named, such as most elements' outer s, or in no orbital, as between the atoms. Most metals' empty p shells aren't projected on, so their neighbours' counts and shares take in part of that weight."], "caution": "The crystal's structure or ground state is in some doubt; see the notes after the results.", "values": {"filled_shells": {"Nb 4d": {"electrons_per_atom": 4.4, "centre_eV": -3.0, "lower_mark_eV": -5.2, "upper_mark_eV": -0.8}, "Ni 3d": {"electrons_per_atom": 8.8, "centre_eV": -2.1, "lower_mark_eV": -4.0, "upper_mark_eV": -0.6}}, "states_at_the_fermi_level_per_eV_per_atom": 0.59, "mean_states_per_eV_per_atom_in_ranges_from_the_fermi_level": {"−1.5 to 0 eV": 2.12, "−0.3 to 0 eV": 0.91, "0 to 0.3 eV": 0.55, "0 to 1.5 eV": 0.61}, "shares_at_the_fermi_level_percent": {"Ni 3d": 83, "Nb 4d": 10, "the rest": 7}, "states_at_the_fermi_level_per_eV_per_atom_of_its_element": {"Nb 4d": 0.35, "Ni 3d": 0.59}}, "structure": {"cell": {"a": 6.532}, "sites": [["Nb", "4a", 0, 0, 0], ["Ni", "4c", 0.25, 0.25, 0.25], ["Ni", "16e", 0.6243, 0.6243, 0.6243]], "relaxed_in": "r²SCAN", "starting_structure": "a calculated one from the Alexandria database"}, "ground_state": {"method": "r²SCAN", "program": "our DFT code", "energy_above_hull_meV_per_atom": 11, "magnetic_order": "ferromagnetic", "kind_of_order_is_decided_in_this_method": false}, "notes_on_the_results": {"notes": ["Within 1.5 eV of the Fermi level the density of states, per eV and atom and averaged over about 0.1 eV, is highest (3.30) at −0.80 eV. It stays above half of that from −1.68 to −0.38 eV, which reaches beyond those 1.5 eV. Within 1.5 eV of the Fermi level it is lowest (0.39) at +1.35 eV.", "The remaining notes are on the crystal's structure and ground state.", "The magnetic order is undecided, since the lowest states are too close to rank with confidence. DFT often gives a metal weak moments that the real one lacks, so this one's may not be real."]}, "run_times": {"this_property": ["Our DFT code, r²SCAN single point with density of states (6 atoms, 10×10×10 k-mesh, 17×17×17 k-mesh for the density of states, spin-polarised): 93 s on 4 vCPUs (AMD EPYC)."]}}